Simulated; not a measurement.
{"formula": "Rb2BaMgF6", "space_group": "P2_1/c", "property": "Bader charges", "method": {"name": "r²SCAN, with Bader's analysis of the density", "program": "our DFT code", "known_error": "In our tests on over 100 crystals, our DFT code's and VASP's mean charges of an element differed by 0.01 e in the median, and by about 0.3 e at most, in perchlorates, where our DFT code's match a calculation with all the electrons."}, "notes": ["A Bader charge is not an oxidation state: in a salt it's usually smaller, and in an alloy it also counts how the atoms share the space.", "Our own script averages the atoms' charges, and gives any maximum of the density on a bond between two like atoms of a non-metal or metalloid to those atoms.", "The remaining notes are on the crystal's structure and ground state.", "The gap of a halide in r²SCAN is typically 25 to 35% too narrow, by our tests."], "structure": {"cell": {"a": 6.355, "b": 6.309, "c": 10.902, "beta": 124.86}, "sites": [["Rb", "4e", 0.2594, 0.0233, 0.7529], ["Ba", "2a", 0, 0, 0], ["Mg", "2d", 0.5, 0, 0.5], ["F", "4e", 0.218, 0.0122, 0.2811], ["F", "4e", 0.2888, 0.6949, 0.0336], ["F", "4e", 0.3447, 0.2501, 0.0348]], "relaxed_in": "r²SCAN", "starting_structure": "a calculated one from the Alexandria database"}, "values": {"mean_charges_e": {"Rb": 0.9, "Ba": 1.69, "Mg": 1.79, "F": -0.88}, "mean_basin_volumes_Å3": {"Rb": 25.8, "Ba": 23.8, "Mg": 4.5, "F": 16.6}}, "ground_state": {"method": "r²SCAN", "program": "our DFT code", "energy_above_hull_meV_per_atom": 70, "magnetic_order": "none"}, "run_times": {"this_property": ["Our DFT code, r²SCAN single point with Bader charges (20 atoms, 120 k-points): 8 s on 16 vCPUs (Intel Xeon)."]}}